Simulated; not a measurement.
{"formula": "Ag3TaTe2Se2", "space_group": "Cmm2", "property": "Seebeck coefficient against doping and temperature", "of": {"carriers": "electrons"}, "method": {"name": "Boltzmann equation at a constant relaxation time, on HSE06's bands with spin–orbit coupling, as our own script fitted them to its levels and r²SCAN's", "program": "The DFT code and BoltzTraP2 26.3.1", "known_error": "In our only tests with gaps over 1 eV in r²SCAN, on three oxides and TiCoSb, whose gaps reach 2.2 eV, it fell short of all 14 measured coefficients, typically by a third."}, "notes": ["BoltzTraP2 interpolated the bands from 214 k-points that symmetry leaves distinct, and misses further points near the edges by about 2 meV.", "Each mass is that of one parabolic band with as many electrons and the same conductivity or Seebeck coefficient.", "The values without an axis are for grains of all orientations side by side.", "While one sign of carrier conducts, the coefficient depends on how the relaxation time changes with energy, and not on its length. The second set of values has scattering in proportion to the density of states, which in doped crystals missed measurements by more, nearly always falling short, and sometimes had the wrong sign.", "The highest power factor is sought among the dopings of 10¹⁷ to 10²¹ per cm³ that give the coefficient the carriers' own sign, and leave the Fermi level within 0.5 eV of the gap.", "Doping only moves the Fermi level in the static crystal's bands, which is crude at 10²¹ per cm³. Phonon drag and polarons are left out, and whether the crystal can be so doped or so heated isn't calculated.", "The remaining notes are on the crystal's structure and ground state.", "r²SCAN+rVV10 puts Cu's and Ag's filled d levels too high, so such a compound's gap is typically 0.6 to 1.1 eV too narrow, and can close."], "values": {"net_doping_per_cm3": [1e+18, 1e+19, 1e+20, 1e+21], "seebeck_coefficient_microvolt_per_K": {"300 K": [-577, -382, -208, -66], "600 K": [-683, -485, -290, -106], "900 K": [-726, -528, -331, -138]}, "seebeck_coefficient_with_scattering_by_density_of_states_microvolt_per_K": {"300 K": [-474, -279, -108, -25], "600 K": [-593, -395, -206, -52], "900 K": [-656, -458, -263, -83]}, "seebeck_coefficient_by_axis_microvolt_per_K": {"a": {"300 K": [-562, -366, -191, -62], "600 K": [-671, -473, -280, -103], "900 K": [-720, -522, -325, -136]}, "b": {"300 K": [-577, -382, -209, -67], "600 K": [-683, -485, -290, -104], "900 K": [-724, -526, -329, -134]}, "c": {"300 K": [-610, -414, -237, -70], "600 K": [-701, -503, -306, -112], "900 K": [-737, -539, -340, -144]}}, "conductivity_over_relaxation_time_1e18_per_ohm_m_s": {"300 K": [0.021, 0.21, 2.1, 17], "600 K": [0.017, 0.17, 1.6, 13], "900 K": [0.013, 0.12, 1.2, 9.9]}, "conductivity_over_relaxation_time_by_axis_1e18_per_ohm_m_s": {"a": {"300 K": [0.029, 0.29, 2.7, 18], "600 K": [0.02, 0.2, 1.9, 14], "900 K": [0.014, 0.14, 1.4, 11]}, "b": {"300 K": [0.022, 0.22, 2.1, 17], "600 K": [0.017, 0.17, 1.7, 13], "900 K": [0.013, 0.13, 1.2, 9.9]}, "c": {"300 K": [0.014, 0.14, 1.5, 15], "600 K": [0.013, 0.13, 1.3, 12], "900 K": [0.011, 0.11, 1.0, 8.8]}}, "fermi_level_above_the_conduction_band_bottom_eV": {"300 K": [-0.1, -0.04, 0.03, 0.15], "600 K": [-0.27, -0.16, -0.03, 0.12], "900 K": [-0.48, -0.3, -0.12, 0.09]}, "conductivity_mass_in_electron_masses": {"300 K": [1.3, 1.3, 1.4, 1.7], "600 K": [1.7, 1.7, 1.7, 2.2], "900 K": [2.2, 2.3, 2.3, 2.8]}, "seebeck_mass_in_electron_masses": {"300 K": [1.9, 1.9, 2.2, 2.3], "600 K": [2.2, 2.2, 2.2, 1.9], "900 K": [2.0, 2.0, 2.0, 1.8]}, "highest_power_factor_over_relaxation_time_1e10_W_per_m_K2_s": {"300 K": 12, "600 K": 19, "900 K": 21}, "doping_at_that_power_factor_per_cm3": {"300 K": 4e+20, "600 K": 4e+20, "900 K": 5e+20}, "seebeck_coefficient_at_that_power_factor_microvolt_per_K": {"300 K": -130, "600 K": -176, "900 K": -188}, "gap_of_these_bands_eV": 1.87}, "structure": {"cell": {"a": 8.58, "b": 9.116, "c": 6.233}, "sites": [["Ag", "2a", 0, 0, 0], ["Ag", "4c", 0.25, 0.25, 0.4907], ["Ta", "2a", 0, 0, 0.4968], ["Te", "4d", 0.26, 0, 0.2484], ["Se", "4e", 0, 0.2191, 0.7258]], "relaxed_in": "r²SCAN+rVV10", "starting_structure": "a calculated one, made by putting other elements into a structure from the Materials Project or the Crystallography Open Database and relaxing it with the learned potential PET-OMat"}, "ground_state": {"method": "r²SCAN+rVV10", "program": "dft", "energy_above_hull_meV_per_atom": 73, "magnetic_order": "none"}, "notes_on_the_results": {"notes": ["The bands are r²SCAN's, corrected by a fit to HSE06's own levels at 38 k-points. Near the edges the fit misses a point that is left out of it by about 5 meV, on average.", "The bands have a gap of 1.87 eV, against a gap of 1.41 eV in r²SCAN with spin–orbit coupling.", "Within 0.3 eV of their bottom, the conduction bands have minima at the zone-boundary point k = (0, 0, 0.5) (one valley) and at the zone-boundary point k = (0.5, 0.5, 0) (2 valleys, 0.06 eV higher). Here k is in the reciprocal axes of the conventional cell. Valleys with a barrier of under 15 meV between them count as one."]}, "run_times": {"this_property": ["r²SCAN single point, 2 runs (8 atoms): 10 s (36 k-points) and 20 s (150 k-points) on 4 vCPUs (AMD EPYC).", "r²SCAN single point with band energies, 3 runs (8 atoms, 36 k-points): from 11 s (bands at 10 k-points) to 25 s (bands at 66 k-points) on 4 vCPUs (AMD EPYC), summing to 52 s.", "r²SCAN+SOC single point with band energies, 4 runs (8 atoms, 36 k-points): from 20 s (bands at 36 k-points) to 34 s (bands at 78 k-points) on 16 vCPUs, summing to 1.9 min.", "r²SCAN+SOC single point with band energies, 3 runs (8 atoms, 36 k-points): from 27 s (bands at 4 k-points) to 61 s (bands at 9 k-points) on 4 vCPUs (Intel Xeon), summing to 2.1 min.", "Gaussian-process model of a hybrid's correction to the bands, 3 runs: 2 s each on 4 vCPUs (AMD EPYC), summing to 6 s.", "HSE06+SOC single point with band energies, 3 runs (8 atoms, 3×3×3 k-mesh, light settings): from 1.9 min (bands at 9 k-points) to 3.1 min (bands at 12 k-points) on 16 vCPUs (AMD EPYC), summing to 6.9 min.", "BoltzTraP2, band interpolation and Boltzmann transport (8 atoms, 18 bands, 214 irreducible k-points): 5 s on 4 vCPUs (AMD EPYC).", "BoltzTraP2, band interpolation and search for valleys (8 atoms, 18 bands, 214 irreducible k-points): 3 s on 4 vCPUs (AMD EPYC).", "Together these used 2.6 vCPU-hours."]}}